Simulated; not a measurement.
{"step": "Ti(N(CH3)2)3(Cp)* + H* → Ti(N(CH3)2)2(Cp)* + HN(CH3)2*", "abbreviations": {"Cp": "cyclopentadienyl, C5H5"}, "face": "Al₃Ti(110)", "about": "Part of a network of reactions for the thermal atomic layer deposition of Al3Ti on itself. The slab was cut from the crystal at rev-vdW-DF2's lattice (a = 3.833, c = 8.610 Å), and is 8.1 Å thick, with its lowest 57% of atoms held and Al outermost. In rev-vdW-DF2 it had the lowest surface energy of 23 endings of 9 low-index faces that aren't polar, each in its smallest cell, at chemical potentials midway between those of the film's equilibria with its two neighbouring solids. In rev-vdW-DF2's tests of this slab with Cl, CO and an adatom, a finer k-mesh than the energies' moved an energy of adsorption by up to 0.03 eV (1.9%), a wider cell (where the site was the same) by 0.007 eV (0.5%), and more held layers by 0.07 eV (4.5%), where the percentages are of those energies' mean size.", "method": "Plane-wave PAW DFT in our DFT code. rev-vdW-DF2 made the structures and vibrations, from starts that learned potentials proposed, and r²SCAN+rVV10, optB88-vdW and RPBE are single points on those structures. optB88-vdW is close kin to rev-vdW-DF2, so their agreement shows little, and RPBE has no dispersion, so it binds large fragments too weakly. A star marks what is adsorbed. Each fragment is alone in its cell on a clean face, where a film that grows is crowded and rough. Energies are electronic, with no zero-point energy unless they say so. The slab is Al88Ti24, with its lowest 64 atoms held, in a cell of 1.87 nm² by 27.5 Å, with a dipole correction. Its k-mesh is 2×2 shifted for structures and 2×2 shifted for energies, which are extrapolated from a Gaussian smearing of 0.2 eV. Each energy had a search for lower electronic states. rev-vdW-DF2's also tested for a magnet, and the other methods have spin only where it found one. Wavenumbers are with the slab held still, so by the reduced mass the stretch of a bond to one of its atoms is too low, by up to about half where that atom is much the lighter. Reactants and products are each at their lowest found, and apart, from runs that aren't among those timed here. For a metal complex that any cycle doses, a whole silane, H2, O2, O3 and N2O, that is only among the forms in which it lands from the gas. Atoms count as bonded within 1.22 times the sum of their covalent radii plus 0.1 Å, and hollows of different stacking aren't told apart.", "search": "The learned potential PET-MAD began 36 scans and 80 guesses with the bonds half made, and refined the lowest. Another learned potential climbed from 32 copies of the lowest tops. DFT tried 2 of the lowest paths, and a lower one may exist. Moves between sites and conformers are taken to be faster than the step. One calculator jumped between all these structures, which is the likely cause of any warning on its trajectory's energy.", "known_errors": ["Against 15 barriers of small molecules on Ru, Rh, Ir and NiAl, derived from measurements (three are those of functionals that match molecular beams, one of them RPBE), the mean absolute error was 0.41 eV (46% of the mean size) in rev-vdW-DF2, 0.50 (55%) in r²SCAN+rVV10, 0.35 (39%) in optB88-vdW and 0.16 (18%) in RPBE. On average rev-vdW-DF2 put the 7 from the gas 0.56 eV (77%) too low, the 5 splittings on the surface 0.29 eV (31%) too low and the 3 recombinations 0.28 eV (22%) too high. In rev-vdW-DF2, 29 differences between them of over 0.2 eV (0.87 on average) were 58% off, and 86% had the right sign. So rev-vdW-DF2 missed our pass mark (0.2 eV and 25%, with differences under 50% off and 85% right in sign). RPBE met it. Trends between faces are barely tested. No measured case had a halogen, a precursor or a large ligand, or was on Mo or a silicide.", "In all 26 whole reactions that were checked against tabulated enthalpies (of metal halides, carbonyls and RuO₄), all four methods put the way from the gaseous precursor to the film too far uphill, by a mean 1.6 to 1.9 eV a molecule (47% to 57% of the mean size). Their spread doesn't show this error, and how it's shared among the steps is unknown.", "A random 162 steps were searched again on PET-MAD alone, about three times as hard and from another seed. In rev-vdW-DF2 its top was over 0.1 eV lower (about 14% of a typical barrier) in 24, and that much higher in 11. Only 10 of the lower ones were converged saddles that lead to the products, and those were at most 0.5 eV lower.", "As a test of the program alone, VASP made r²SCAN+rVV10 single points on the same structures for 1099 steps of smaller fragments without spin. Its barriers differed from our DFT code's by a mean 0.004 eV (0.6% of their mean size), and by at most 0.03."], "outcome": "On the lowest proposed path DFT couldn't converge this step's saddle, so the barrier is only an estimate, which may be too high or too low. The top is no stationary point: DFT relaxed it with its reacting coordinates held where PET-MAD's path was highest, and with springs on any other bond within the adsorbate that was about to part. ", "reaction_energy_eV": {"rev-vdW-DF2": -1.39, "r²SCAN+rVV10": -1.56, "optB88-vdW": -1.27, "RPBE": -1.16, "range": "0.40 eV, 30% of their mean size (0.29 eV without RPBE)", "signs": "agree"}, "in_rev-vdW-DF2": {"apart": {"Ti(N(CH3)2)3(Cp)*": "N to 1 Al", "H*": "H to 2 Al and 1 Ti", "Ti(N(CH3)2)2(Cp)*": "Ti to 4 Al and 1 Ti; N to 1 Al (×2)", "HN(CH3)2*": "N to 1 Al"}, "at_the_top": {"bonds_to_the_slab_Å": {"N15–Al(s)": [2.11], "N24–Al(s)": [2.3]}, "own_bonds_Å": {"Ti1–N6": 1.89, "C2–N6": 1.44, "Ti1–C7": 2.53, "N6–C7": 1.44, "Ti1–C11": 2.41, "Ti1–H12": 2.0, "C11–H12": 1.15, "Ti1–N15": 2.15, "C11–N15": 1.47, "N15–C16": 1.49, "C20–N24": 1.47, "N24–C25": 1.48, "Ti1–C29": 2.32, "Ti1–C31": 2.35, "C29–C31": 1.42, "Ti1–C33": 2.38, "C31–C33": 1.42, "Ti1–C35": 2.42, "C33–C35": 1.42, "Ti1–C37": 2.36, "C29–C37": 1.43, "C35–C37": 1.41}, "bader_charge_e": -0.34, "bader_charges_e": {"Ti1": 1.6, "C2": 0.35, "N6": -1.09, "C7": 0.3, "C11": 0.22, "N15": -1.28, "C16": 0.28, "C20": 0.29, "N24": -1.12, "C25": 0.3, "C29": -0.16, "C31": -0.13, "C33": -0.16, "C35": -0.13, "C37": -0.16}, "work_function_eV": {"clean": 4.31, "with_it": 3.18}, "moment_of_the_cell_μB": 1.01, "largest_move_of_a_slab_atom_Å": 0.31, "wavenumbers_cm-1": "36 44 53 68 71 80 85 88 108 114 131 133 137 156 165 172 188 198 202 204 223 245 256 261 283 288 296 313 330 335 347 396 415 442 464 557 597 602 769 779 792 828 832 849 865 872 880 907 996 998 1000 1008 1015 1033 1043 1048 1052 1054 1064 1089 1091 1108 1116 1118 1160 1173 1173 1229 1234 1247 1342 1351 1353 1360 1375 1385 1387 1397 1401 1407 1409 1410 1418 1421 1425 1427 1428 1433 1434 1442 1448 1468 1532 2470 2755 2824 2846 2867 2874 2879 2889 2899 2908 2939 2956 2966 2971 2998 3004 3009 3030 3039 3120 3123 3135 3140 3148"}}, "notes": ["Ti(N(CH3)2)3(Cp)* is taken as it lands from the gas, with no full bond from its Ti to the slab. A form with one may be much lower, and may be the one in which it lands on another face.", "Whatever has over nine atoms other than H is in a wider cell than the rest. Each energy is taken against its own cell's clean slab."], "doubts": ["Some of these results are doubtful; see the notes after them."], "notes_on_the_results": {"doubts": ["Ti(N(CH3)2)2(Cp)* has a moment in r²SCAN+rVV10 that differs from rev-vdW-DF2's by over 2 μB, so that energy may include the slab's own magnetism.", "The top has a moment in r²SCAN+rVV10 that differs from rev-vdW-DF2's by over 2 μB, so that energy may include the slab's own magnetism."]}, "run_times": ["a search for a fragment's poses with the learned potential PET-MAD (150 atoms): 1,483 s on 16 vCPUs (AMD EPYC).", "a search for a step's saddles with the learned potential PET-MAD (151 atoms): 13,333 s on 16 vCPUs (Intel Xeon).", "rev-vdW-DF2 search for a saddle and its ends in our DFT code, with the learned potential PET-MAD choosing the steps (151 atoms): 7,789 s on 16 vCPUs (AMD EPYC).", "rev-vdW-DF2 relaxation of a slab in our DFT code (112 atoms): 39 s on 16 vCPUs (AMD EPYC).", "rev-vdW-DF2 single point on a slab in our DFT code, with a search for lower electronic states, 3 runs (112 to 151 atoms): 21 to 254 s each on 16 vCPUs (AMD EPYC, Intel Xeon).", "r²SCAN+rVV10 single point on a slab in our DFT code, with a search for lower electronic states, 2 runs (112 to 151 atoms): 121 to 2,596 s each on 16 vCPUs (AMD EPYC, Intel Xeon).", "optB88-vdW single point on a slab in our DFT code, with a search for lower electronic states, 2 runs (112 to 151 atoms): 41 to 309 s each on 16 vCPUs (AMD EPYC).", "RPBE single point on a slab in our DFT code, with a search for lower electronic states, 2 runs (112 to 151 atoms): 27 to 150 s each on 16 vCPUs (AMD EPYC).", "searches for saddles and their ends with a learned potential, and not DFT (151 atoms): 35 s on one shared H100.", "rev-vdW-DF2 force constants of an adsorbate by finite differences in our DFT code, 7 runs (151 atoms): 1,054 to 2,112 s each on 16 vCPUs (AMD EPYC, Intel Xeon)."]}